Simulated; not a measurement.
{"formula": "Mg3V5O4(BO3)4", "space_group": "P1", "property": "Bader charges", "method": {"name": "r²SCAN+U (U = 1 eV on V), with Bader's analysis of the density", "program": "our DFT code", "known_error": "In our tests on over 100 crystals, our DFT code's and VASP's mean charges of an element differed by 0.01 e in the median, and by about 0.3 e at most, in perchlorates, where our DFT code's match a calculation with all the electrons."}, "notes": ["Sites are numbered by element in the order of the structure's list, and are given only where an element's atoms differ by 0.05 e or more.", "A Bader charge is not an oxidation state: in a salt it's usually smaller, and in an alloy it also counts how the atoms share the space.", "Our own script averages the atoms' charges, and gives any maximum of the density on a bond between two like atoms of a non-metal or metalloid to those atoms.", "The remaining notes are on the crystal's structure and ground state.", "In our tests on oxides, the gap in r²SCAN with a U missed measured ones by 0.5 eV on average, and was about as often too wide as too narrow.", "r²SCAN+U can choose the wrong magnetic order, or give one to a crystal that really has none.", "With a U, an order of the d orbitals can distort a crystal far more than it really does."], "caution": "The crystal's structure or ground state is in some doubt; see the notes after the results.", "values": {"mean_charges_e": {"Mg": 1.77, "V": 1.88, "B": 2.42, "O": -1.52}, "charges_of_unlike_sites_e": {"V1": 1.85, "V2": 1.95, "V3": 1.95, "V4": 1.94, "V5": 1.71, "O1": -1.56, "O2": -1.32, "O3": -1.56, "O4": -1.55, "O5": -1.54, "O6": -1.35, "O7": -1.55, "O8": -1.59, "O9": -1.66, "O10": -1.54, "O11": -1.61, "O12": -1.66, "O13": -1.3, "O14": -1.66, "O15": -1.34, "O16": -1.6}, "mean_basin_volumes_Å3": {"Mg": 4.6, "V": 8.3, "B": 1.5, "O": 13.0}}, "structure": {"cell": {"a": 3.096, "b": 9.244, "c": 9.44, "alpha": 90.31, "beta": 90.17, "gamma": 90.38}, "sites": [["Mg", "1a", 0, 0, 0], ["Mg", "1a", 0.032, 0.4952, 0.8783], ["Mg", "1a", 0.4986, 0.2062, 0.3787], ["V", "1a", 0.0015, 0.9788, 0.627], ["V", "1a", 0.0129, 0.482, 0.2521], ["V", "1a", 0.5083, 0.7218, 0.1261], ["V", "1a", 0.5242, 0.219, 0.7502], ["V", "1a", 0.5441, 0.7171, 0.4994], ["B", "1a", 0.0099, 0.9413, 0.3126], ["B", "1a", 0.0295, 0.4375, 0.5611], ["B", "1a", 0.5073, 0.2669, 0.0598], ["B", "1a", 0.5168, 0.7637, 0.8217], ["O", "1a", 0.0004, 0.863, 0.1856], ["O", "1a", 0.0342, 0.5918, 0.0768], ["O", "1a", 0.0357, 0.3631, 0.6892], ["O", "1a", 0.0403, 0.8623, 0.4386], ["O", "1a", 0.0484, 0.5836, 0.5596], ["O", "1a", 0.4876, 0.112, 0.5737], ["O", "1a", 0.4967, 0.3436, 0.1896], ["O", "1a", 0.4966, 0.8446, 0.9466], ["O", "1a", 0.5005, 0.1226, 0.0584], ["O", "1a", 0.5114, 0.8383, 0.6928], ["O", "1a", 0.5291, 0.3453, 0.9342], ["O", "1a", 0.5371, 0.6199, 0.8247], ["O", "1a", 0.5412, 0.6129, 0.3065], ["O", "1a", 0.9934, 0.0847, 0.3169], ["O", "1a", 0.9959, 0.093, 0.8049], ["O", "1a", 0.9997, 0.3604, 0.4343]], "relaxed_in": "r²SCAN+U (U = 1 eV on V)", "starting_structure": "a guess, made by putting other elements into another crystal's structure, and relaxing or resizing it with learned potentials"}, "ground_state": {"method": "r²SCAN+U", "program": "our DFT code", "energy_above_hull_meV_per_atom": 7, "magnetic_order": "antiferromagnetic"}, "notes_on_the_results": {"notes": ["The remaining notes are on the crystal's structure and ground state.", "The crystal's relaxation began in space group Pm with 28 atoms in the primitive cell, and didn't keep that symmetry.", "Against the structure on which the magnetic orders were first compared, the lowest one's relaxation shifts atoms by up to 0.11 Å."]}, "run_times": {"this_property": ["Our DFT code, r²SCAN+U single point with Bader charges (56 atoms, 80 k-points, spin-polarised): 3.8 min on 16 vCPUs (AMD EPYC)."]}}